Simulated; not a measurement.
{"what": "the O 1s XPS line, atom by atom", "series": ["the O 1s line in this stack, by the atom's bonds and depth, with typical atoms of the commonest and the most unlike bondings", "the core lines of amorphous Ta₂O₅ between electrodes, by the electrode", "the O 1s line of O in each bonding at an interface, from that of the amorphous Ta₂O₅ there, by the stack"], "stack": "amorphous Ta₂O₅ between TiN(001) electrodes with 5.2 more O per nm²", "model": "The clean cell has 282 atoms and an area of 116 Å², with sides of 10.8 and 10.8 Å. It repeats the electrode and the oxide with no vacuum, so it's a shorted capacitor with two interfaces, whose outer planes of metal are 21.3 Å apart. The electrode is 5 atomic planes of rock-salt TiN(001). It has r²SCAN's lattice. The oxide has 6 O atoms beyond its formula for each interface. So thin a glass lies partly in layers along the electrodes. The learned potential PET-MAD melted the oxide and cooled it over 19 ps to its bulk's density, with springs that kept the electrode whole and the layers from mixing. r²SCAN took the lowest of 3 such stacks, tried 28 local disturbances on it (none of the last round lowered it by over 0.06 eV), and relaxed its atoms and period. It is one model, and a real interface has many structures. A barrier comes from a straight line through the oxide's inner potentials, extended towards the metal, though in a glass they can bend. ", "method": "XPS binding energies by ΔSCF in VASP 6.6.1, with plane waves to 420 eV and PAW potentials, in the meta-GGA r²SCAN, the meta-GGA LAK and the GGA PBEsol, each self-consistent. A binding energy is the total energy with one core electron taken from one atom, less the ground state's, with the atoms held. The valence electrons relax about the hole. The hole is spherical and has no spin, and the other core electrons are frozen, so there are no multiplets, spin–orbit splittings, satellites or widths. The structures were relaxed beforehand in our DFT code's r²SCAN. The runs have the one k-point (¼, ¼, 0), 0.2 eV of Gaussian smearing and no spin. The electron goes to the Fermi level, so the cell stays neutral. The hole's periodic images are removed by this study's own model of a Gaussian charge between grounded plates, with the oxide's calculated optical permittivity. The metal's electrons screen the hole, partly on its own atom, whose gain is counted in the bands within about 1 eV of the Fermi level. Holes are made only in the metal and within about 5.5 Å of it, since in so small a cell a further one and its images can pull the oxide's conduction band down to the Fermi level. The PAW files are N, O, Ta_sv_GW and Ti_sv. Where mixing didn't settle, a run went on by direct minimisation, and any error from FEXCP is that first try's.", "known_errors": "Against measurements, this study's HSE06 values (r²SCAN's at metals) were off on average by 0.32 eV (28.4%) in 55 shifts of atoms at interfaces or defects (with the right sign in 50 of the 51 of 0.3 eV or more), 0.33 eV (12.1%) in 16 shifts between layers (with the right sign in 16 of the 16 of 0.3 eV or more) and 0.42 eV (42% of a typical shift of 1 eV) in 38 lines counted from another element's or from a metal's Fermi level. Our marks are 25% with nine right signs in ten for each of the first two groups, and 0.5 eV for the third. By those, the first misses. Without GeO₂'s values, whose miss led us to change Ge's PAW file, the first group was 0.29 eV (26.6%) off, and the first misses. 49 more measured values have no calculated one. A measured peak's assignment to a bonding is itself often inferred, and some were measured on another shell, as Ga's and Ge's 3d. Of the shifts in the first two groups, O's 12 were 0.50 eV (32.1%) off. As a test of the frozen core, HSE06's shifts between gas molecules were set against all-electron ΔSCF in PySCF: O 1s was, on average over 15 shifts, 0.02 eV (1%) off. The oxide's binding energies include this model's interface dipole, and are probably too high: against 18 measurements, such stacks' barriers for electrons in our DFT code's HSE06 were 0.8 eV off on average (25%) with oxidised interfaces and 1.3 eV (42%) with stoichiometric ones, mostly too low. In r²SCAN, in two stacks on Ru, a 4 × 4 mesh of k-points lowered the metal's line by 0.12 to 0.13 eV, which can be most of a metal atom's shift, and six of the oxide's by up to 0.06 eV (6% of a shift of 1 eV). In four stacks, twice the area moved eight of the oxide's lines by −0.07 to +0.12 eV. It raised most those whose hole draws part of an electron into the oxide, as happens where the barrier is low. ", "conventions": "A shift is positive where the binding energy is higher, and counts from a layer's mean line in the clean stack: O 1s from that of the amorphous Ta₂O₅. A mean line is that of the layer's regular inner atoms, with their mean initial state and the mean screening of up to three of them. In the oxide they are those 3 to 5.5 Å from the metal, which screens them more than it would a thick film, and so unevenly that this zero is uncertain by a few tenths of an eV. A shift's initial-state part is that of the core's Kohn–Sham level in the ground state, and its final-state part is the rest, which comes from how the hole is screened. Each binding energy is calculated as a difference from the same line in a gas, and put on an absolute scale by the measured O 1s at 539.9 eV in H₂O (as given in Huang, J. Chem. Theory Comput., 20, 7990, 2024). A shift uses no measured value. Bader charges are our DFT code's, in r²SCAN, without the hole. Atoms keep their numbers in the clean stack. A depth counts from the plane that divides two layers, which an interface's own atoms can lie on either side of.", "mean_lines": [{"line": "O 1s", "layer": "amorphous Ta₂O₅", "inner_atoms": 31, "of_which_a_hole_counts_in_the_mean": 3, "shift_eV": "the zero", "O 1s binding energy from the Fermi level, eV": {"r²SCAN": 530.4, "LAK": 530.43, "PBEsol": 530.49}, "standard_deviation_of_their_initial_state_shifts_in_PBEsol_eV": 0.34, "part of the line that is screening by the other layers, in the continuum model, eV": -0.33}], "atoms_with_a_hole": [{"atom": "O189", "place": "1.8 Å into the amorphous Ta₂O₅ from the electrode's outer plane at interface 1", "bonds_angstrom": {"Ti123": 1.826, "Ta168": 1.863}, "bond_angles_degrees": [121], "bader_charge": -1.09, "O 1s shift, eV": {"r²SCAN": -0.65, "LAK": -0.67, "PBEsol": -0.62}, "parts_of_PBEsol's_shift_eV": {"initial_state": -0.11, "final_state": -0.51}, "O 1s binding energy from the Fermi level, eV": {"r²SCAN": 529.75, "LAK": 529.76, "PBEsol": 529.87}, "its_gain_of_electrons_with_the_hole_in_r²SCAN": -0.01}, {"atom": "O250", "place": "2.4 Å into the amorphous Ta₂O₅ from the electrode's outer plane at interface 1", "bonds_angstrom": {"Ta149": 1.916, "Ta168": 2.08, "Ti117": 2.589}, "bond_angles_degrees": [106, 120, 127], "bader_charge": -1.27, "O 1s shift, eV": {"r²SCAN": 0.16, "LAK": 0.19, "PBEsol": 0.11}, "parts_of_PBEsol's_shift_eV": {"initial_state": 0.31, "final_state": -0.2}, "O 1s binding energy from the Fermi level, eV": {"r²SCAN": 530.56, "LAK": 530.62, "PBEsol": 530.6}, "its_gain_of_electrons_with_the_hole_in_r²SCAN": 0.0}, {"atom": "O181", "place": "4.0 Å into the amorphous Ta₂O₅ from the electrode's outer plane at interface 1", "bonds_angstrom": {"Ta224": 1.833, "Ta157": 2.024}, "bond_angles_degrees": [139], "bader_charge": -1.17, "O 1s shift, eV": {"r²SCAN": 0.33, "LAK": 0.36, "PBEsol": 0.3}, "parts_of_PBEsol's_shift_eV": {"initial_state": 0.35, "final_state": -0.05}, "O 1s binding energy from the Fermi level, eV": {"r²SCAN": 530.73, "LAK": 530.79, "PBEsol": 530.78}, "its_gain_of_electrons_with_the_hole_in_r²SCAN": 0.0}, {"atom": "O170", "place": "4.8 Å into the amorphous Ta₂O₅ from the electrode's outer plane at interface 1", "bonds_angstrom": {"Ta202": 1.976, "Ta237": 2.155, "Ta254": 2.182}, "bond_angles_degrees": [107, 108, 144], "bader_charge": -1.25, "O 1s shift, eV": {"r²SCAN": 0.17, "LAK": 0.17, "PBEsol": 0.17}, "parts_of_PBEsol's_shift_eV": {"initial_state": 0.25, "final_state": -0.08}, "O 1s binding energy from the Fermi level, eV": {"r²SCAN": 530.57, "LAK": 530.6, "PBEsol": 530.65}, "its_gain_of_electrons_with_the_hole_in_r²SCAN": 0.0}, {"atom": "O280", "place": "4.0 Å into the amorphous Ta₂O₅ from the electrode's outer plane at interface 2", "bonds_angstrom": {"Ta137": 1.857, "Ta260": 1.915}, "bond_angles_degrees": [154], "bader_charge": -1.19, "O 1s shift, eV": {"r²SCAN": -0.04, "LAK": -0.03, "PBEsol": -0.01}, "parts_of_PBEsol's_shift_eV": {"initial_state": -0.11, "final_state": 0.1}, "O 1s binding energy from the Fermi level, eV": {"r²SCAN": 530.37, "LAK": 530.4, "PBEsol": 530.48}, "its_gain_of_electrons_with_the_hole_in_r²SCAN": 0.0}, {"atom": "O156", "place": "3.7 Å into the amorphous Ta₂O₅ from the electrode's outer plane at interface 2", "bonds_angstrom": {"Ta165": 1.815, "Ta243": 2.032}, "bond_angles_degrees": [132], "bader_charge": -1.15, "O 1s shift, eV": {"r²SCAN": -0.49, "LAK": -0.51, "PBEsol": -0.45}, "parts_of_PBEsol's_shift_eV": {"initial_state": -0.41, "final_state": -0.04}, "O 1s binding energy from the Fermi level, eV": {"r²SCAN": 529.91, "LAK": 529.92, "PBEsol": 530.04}, "its_gain_of_electrons_with_the_hole_in_r²SCAN": 0.0}], "agreement_of_the_functionals_on_those_shifts": {"margin": 0.1, "all methods": {"on_each_atom's_sign": {"agree": 5, "disagree": 0, "too_close_to_tell": 1}, "on_each_pair's_order": {"agree": 14, "disagree": 0, "too_close_to_tell": 1}}, "LAK against r²SCAN": {"on_each_atom's_sign": {"agree": 5, "disagree": 0, "too_close_to_tell": 1}, "on_each_pair's_order": {"agree": 14, "disagree": 0, "too_close_to_tell": 1}, "mean_difference": 0.005, "mean_absolute_difference_as_percent_of_the_mean_size": 6.0, "mean_absolute_difference_in_changes_between_atoms_as_percent_of_their_mean_size": 5.8}, "PBEsol against r²SCAN": {"on_each_atom's_sign": {"agree": 5, "disagree": 0, "too_close_to_tell": 1}, "on_each_pair's_order": {"agree": 14, "disagree": 0, "too_close_to_tell": 1}, "mean_difference": 0.00333, "mean_absolute_difference_as_percent_of_the_mean_size": 9.8, "mean_absolute_difference_in_changes_between_atoms_as_percent_of_their_mean_size": 9.3}}, "PBEsol's initial-state shifts of all the O atoms, with no hole": [{"layer": "amorphous Ta₂O₅", "bonded_to": "two Ta", "atoms": 65, "mean_eV": -0.08, "range_eV": [-0.73, 0.84]}, {"layer": "amorphous Ta₂O₅", "bonded_to": "three Ta", "atoms": 22, "mean_eV": 0.07, "range_eV": [-0.31, 0.34]}, {"layer": "amorphous Ta₂O₅", "bonded_to": "two Ta and one Ti", "atoms": 3, "mean_eV": 0.05, "range_eV": [-0.1, 0.31]}, {"layer": "amorphous Ta₂O₅", "bonded_to": "one Ta and one Ti", "atoms": 22, "mean_eV": -0.04, "range_eV": [-0.22, 0.23]}], "median minutes for one hole on 32 CPUs, with each functional starting from the last one's orbitals": {"PBEsol": 14.3, "r²SCAN": 6.5, "LAK": 6.8}, "run_times": ["single points of the ground state in VASP, in PBEsol, then r²SCAN, then LAK (282 atoms): 2,340 s on 32 vCPUs (AMD EPYC).", "single points with a core hole in VASP, in PBEsol, then r²SCAN, then LAK, 6 runs (282 atoms): 1,177 to 2,067 s each on 32 vCPUs (AMD EPYC, Intel Xeon)."]}